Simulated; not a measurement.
{"formula": "Mg4InGa", "space_group": "C2/m", "property": "Bader charges", "method": {"name": "r²SCAN, with Bader's analysis of the density", "program": "our DFT code", "known_error": "In our tests on over 100 crystals, our DFT code's and VASP's mean charges of an element differed by 0.01 e in the median, and by about 0.3 e at most, in perchlorates, where our DFT code's match a calculation with all the electrons."}, "notes": ["A Bader charge is not an oxidation state: in a salt it's usually smaller, and in an alloy it also counts how the atoms share the space.", "Our own script averages the atoms' charges, and gives any maximum of the density on a bond between two like atoms of a non-metal or metalloid to those atoms.", "Electrons between the atoms, as in an electride, count as an atom's unless the density has a maximum there."], "structure": {"cell": {"a": 10.219, "b": 3.192, "c": 8.613, "beta": 115.22}, "sites": [["Mg", "4i", 0.3337, 0, 0.1805], ["Mg", "4i", 0.3429, 0, 0.6584], ["In", "2a", 0, 0, 0], ["Ga", "2c", 0, 0, 0.5]], "relaxed_in": "r²SCAN", "starting_structure": "a calculated one from the Alexandria database"}, "values": {"mean_charges_e": {"Mg": 1.28, "In": -2.48, "Ga": -2.63}, "mean_basin_volumes_Å3": {"Mg": 9.4, "In": 46.7, "Ga": 42.8}}, "ground_state": {"method": "r²SCAN", "program": "our DFT code", "energy_above_hull_meV_per_atom": 58, "magnetic_order": "none"}, "run_times": {"this_property": ["Our DFT code, r²SCAN single point with Bader charges (6 atoms, 735 k-points): 32 s on 4 vCPUs (Intel Xeon)."]}}